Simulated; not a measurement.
{"formula": "LaY2Rh3", "space_group": "P-3m1", "property": "optical response and colour of a metal", "method": {"name": "r²SCAN", "program": "dft", "known_error": "In our tests on 21 metals, its reflectance near 633 nm missed the measured one by 4 percentage points in the median, but by 19 to 28 in copper, TiN and AuAl₂, and in an earlier test by 38 in VN."}, "notes": ["The spectrum is that of independent particles, without local fields or spin–orbit coupling. The free electrons' damping isn't calculated, but taken as 0.1 eV. The transitions between bands are smeared by 0.1 eV, and their lifetimes, which would smooth peaks and dips, are left out.", "A reflectance is a flat surface's at normal incidence, and the colour is that of its mirror reflection in daylight. They and ε are means over polarisations. The film is free-standing and has that mean ε, and the sunlight is AM1.5G. The sphere is far smaller than the wavelength, and a value for a range is a mean over photon energy.", "r²SCAN misplaces the f levels of La, so the transitions from or to them are unreliable.", "The lowest plasmon is taken as the first energy at which ε₁ rises through zero with an ε₂ under 2, or under 5 if that zero is sharp. The strongest peak of energy loss can lie far higher. Over 8 eV ε₁ often grazes zero, so the plasmon can be many eV wide, and another zero could have counted. Its energy hasn't been tested against measurement."], "structure": {"cell": {"a": 4.91, "c": 6.027}, "sites": [["La", "1a", 0, 0, 0], ["Y", "2d", "1/3", "2/3", 0.3386], ["Rh", "1b", 0, 0, 0.5], ["Rh", "2d", "1/3", "2/3", 0.8235]], "relaxed_in": "r²SCAN", "starting_structure": "a calculated one from the Alexandria database"}, "values": {"unscreened_plasma_energy_of_free_electrons_eV": 4.01, "polarisation_of_plasmon_and_onset": "none, as they are those of the mean ε", "lowest_plasmon_eV": 11.26, "interband_onset_eV": null, "reflectance_percent": {"450 nm": 42, "550 nm": 42, "633 nm": 49, "650 nm": 51}, "permittivity_at_633_nm": {"ε1": -2.1, "ε2": 12}, "interband_ε2": {"0.5 eV": 76, "0.75 eV": 45, "1 eV": 32, "1.25 eV": 22, "1.5 eV": 17, "2 eV": 11, "3 eV": 11, "5 eV": 8.2}, "plasmonic_quality_−ε1/ε2_at_633_nm": 0.18, "colour_CIELAB": {"L*": 72, "a*": 5, "b*": 2, "C*": 6}, "sunlight_absorbed_by_an_opaque_piece_percent": 42, "daylight_through_a_10_nm_film_percent": 38, "width_of_hyperbolic_range_eV": 0.0, "absorption_of_a_small_sphere_in_water_um2_per_um3": {"400 to 700 nm": 19, "700 to 1350 nm": 6.7}, "mean_interband_ε2_from_800_to_2500_nm": 34}, "ground_state": {"method": "r²SCAN", "program": "dft", "energy_above_hull_meV_per_atom": 77, "magnetic_order": "none"}, "notes_on_the_results": {"notes": ["The mean ε₁ first rises through zero at 2.17 eV, but with an ε₂ of 11 that is too damped to count as a plasmon. The lowest zero that is sharp, or has little loss, is the plasmon at 11.26 eV.", "Up to 8 eV, the mean ε₂ of the transitions between bands has local peaks of 14 at 4.2 eV and 11 at 5.5 eV. It is already over 1 at 0.3 eV, the lowest energy that is looked at, so no onset is given. A clear window, in which it stays under 1 just above the plasmon, is looked for only where the plasmon lies under 5 eV.", "At 633 nm, depending on the polarisation, it reflects 48% across c and 51% along c, a contrast of 3 points.", "Between 0.5 and 5 eV, a small sphere of it in water absorbs with its most prominent peak at 4.92 eV, where its cross-section for each volume is 60 μm² per μm³ and ε is −1.6 + 8.1i for the polarisation that absorbs most. The sphere's plasmon needs ε₁ near −3.5 and a small ε₂.", "From 5.12 eV to 5.33 eV, ε₁ is negative for one polarisation and positive for another, and that is the widest of several such stretches. But to count as hyperbolic it has to be larger in size than ε₂ in both, and no such range is 0.05 eV wide. Within that stretch it comes nearest at 5.21 eV, where ε is 0.73 + 9.0i across c and −0.76 + 9.1i along c."]}, "run_times": {"this_property": ["r²SCAN single point with independent-particle optics (6 atoms, 525 k-points, 118 bands, k·p interpolation between the k-points): 69 s on 4 vCPUs (AMD EPYC)."]}}